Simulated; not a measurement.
{"formula": "ScCr2GeS6", "space_group": "R3", "property": "relaxed structure and formation energy", "method": {"name": "r²SCAN", "program": "dft", "known_error": "On magnetic metals in our tests, it missed measured formation enthalpies by 0.08 eV per atom and volumes by 2% on average. Its competing phases and elements may have used any of our builds. Put on one zero, their energies agreed within 0.13 meV per atom in nine of ten, but about one magnetic run in fifty ended in another state."}, "notes": ["A learned potential took the relaxation's first steps, and DFT finished it. No distortion of lower symmetry was looked for, except any that an order of spins or orbitals brings, so the crystal may be unstable against one.", "The hull is built from a list of measured and predicted phases of these elements, in the same method. Most of those were relaxed by a learned potential and then loosely by DFT, which in a few left the potential's cell as it was.", "In our tests the cohesive energies of 22 transition metals missed by 0.4 eV per atom on average, and a compound carries its elements' errors in proportion.", "The states at the Fermi level are averaged over about 0.1 eV.", "A label such as Cr1 counts that element's sites, in the structure's order.", "Our list of phases has no other structure of this formula, so none was compared.", "Without a U, r²SCAN can turn an insulating sulfide or selenide with moments into a metal, as r²SCAN did GaV₄S₈ in our tests, though most such metals had no gap in HSE06 either.", "r²SCAN can give a metal moments that are too large, or that the real one lacks, and can choose the wrong order."], "values": {"formation_energy_eV_per_atom": -1.05, "energy_above_hull_meV_per_atom": 116, "cohesive_energy_eV_per_atom": 4.31, "band_gap_eV": 0.0, "states_at_fermi_level_per_eV_per_atom": 0.18, "unenhanced_sommerfeld_coefficient_mJ_per_K2_per_mol_of_atoms": 0.42, "density_g_per_cm3": 3.71, "volume_Å3_per_atom": 18.55, "magnetic_order": "ferromagnetic", "kind_of_order_is_decided_in_this_method": true, "net_moment_μB_per_formula_unit": 5.18, "dimensions_of_bonding": 3, "is_polar": true, "nearest_neighbours_Å": {"Cr–S": 2.39, "Ge–S": 2.49, "Sc–S": 2.54}, "neighbours": {"Sc": "6 S (3 at 2.54 and 3 at 2.57 Å) [ScS₆ octahedron, angles 80 to 102°]", "Cr1": "6 S (3 at 2.39 and 3 at 2.45 Å) [CrS₆ octahedron, angles 85 to 97°]", "Cr2": "6 S (3 at 2.39 and 3 at 2.48 Å) [CrS₆ octahedron, angles 82 to 97°]", "Ge": "6 S at 2.49 Å [GeS₆ octahedron, angles 82 to 102°]", "S1": "2 Cr at 2.39 and 2.45 Å, 1 Ge at 2.49 Å and 1 Sc at 2.57 Å", "S2": "2 Cr at 2.39 and 2.48 Å, 1 Ge at 2.49 Å and 1 Sc at 2.54 Å"}, "shortest_distances_of_other_pairs_Å": {"Sc–Cr": 3.24, "Cr–Ge": 3.25}, "lowest_mixture_of_other_formulas": [{"formula": "ScCr3S6", "space_group": "C2/m", "share_of_atoms": 0.667, "formation_energy_eV_per_atom": -1.339, "structure_is_from": "our own calculations"}, {"formula": "GeS2", "space_group": "P2_1/c", "share_of_atoms": 0.225, "formation_energy_eV_per_atom": -0.402, "structure_is_from": "the Materials Project"}, {"formula": "Sc2S3", "space_group": "Fddd", "share_of_atoms": 0.083, "formation_energy_eV_per_atom": -2.197, "structure_is_from": "the Materials Project"}, {"formula": "Ge", "share_of_atoms": 0.025}], "energy_above_that_mixture_meV_per_atom": 116}, "structure": {"cell": {"a": 6.211, "c": 16.659}, "sites": [["Sc", "3a", 0, 0, 0], ["Cr", "3a", 0, 0, 0.1944], ["Cr", "3a", 0, 0, 0.697], ["Ge", "3a", 0, 0, 0.5017], ["S", "9b", 0.0353, 0.3487, 0.7696], ["S", "9b", 0.044, 0.6922, 0.2666]], "relaxed_in": "r²SCAN", "before_relaxation": {"source": "a calculated one from the Alexandria database", "space_group": "R3", "cell": {"a": 6.224, "c": 16.621}, "sites": [["Sc", "3a", 0, 0, 0], ["Cr", "3a", 0, 0, 0.1945], ["Cr", "3a", 0, 0, 0.6972], ["Ge", "3a", 0, 0, 0.501], ["S", "9b", 0.0382, 0.3477, 0.7695], ["S", "9b", 0.0451, 0.6952, 0.2666]]}}, "notes_on_the_results": {"notes": ["Through its 6 S, Sc shares a face with 1 Cr, edges with 3 Cr, and corners with 3 Cr and 6 Ge. Through its 6 S, Cr1 shares a face with 1 Sc, edges with 3 Ge, and corners with 3 Sc and 6 Cr (Cr–S–Cr 137 to 139°). Through its 6 S, Cr2 shares a face with 1 Ge, edges with 3 Sc, and corners with 6 Cr (Cr–S–Cr 137 to 139°) and 3 Ge. Through its 6 S, Ge shares a face with 1 Cr, edges with 3 Cr, and corners with 6 Sc and 3 Cr.", "The formation energy is relative to hcp Sc (ferromagnetic in r²SCAN, unlike the real metal; the moments lower that metal by about 40 meV per Sc atom), antiferromagnetic bcc Cr, diamond Ge and orthorhombic S₈.", "It has no gap, as the valence and conduction bands overlap, by at least 0.35 eV."]}, "run_times": {"relaxation_and_ground_state": ["The learned potential PET-OMat, first guess at the structure, which DFT may not use (10 atoms): 16 s on 4 vCPUs (Intel Xeon).", "r²SCAN single point, 2 runs (10 atoms): 11 s (4×4×4 k-mesh, spin-polarised) and 16 s (320 k-points, light settings) on 4 vCPUs (Intel Xeon).", "r²SCAN single point, 15 runs (spin-polarised): from 9 s (10 atoms, 320 k-points, light settings) to 2.6 min (40 atoms, 128 k-points) on 16 vCPUs, summing to 9.6 min.", "r²SCAN relaxation, 3 runs (spin-polarised, 5 steps): from 18 s (10 atoms, 6×6×6 k-mesh) to 86 s (40 atoms, 60 k-points) on 16 vCPUs (AMD EPYC), summing to 2.2 min.", "r²SCAN single point with band energies, 4 runs (10 atoms, 448 k-points, spin-polarised): from 11 s (bands at 4 k-points) to 39 s (bands at 246 k-points) on 16 vCPUs (AMD EPYC), summing to 89 s.", "Together these used 3.6 vCPU-hours."]}}